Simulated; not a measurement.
{"formula": "CrTe2", "space_group": "P-3m1", "property": "relaxed structure and ground state", "method": {"name": "PBE+D3", "program": "dft", "in_general": "The crystal is relaxed with density functional theory in a plane-wave PAW code, using PBE+D3, with spin. That is PBE, a GGA functional, with the D3(BJ) correction for dispersion forces. DFT starts from a learned potential's guess (PET-MAD or PET-OMat) where that lies near the starting structure, and from the starting structure too where the guess goes far. A few collinear magnetic orders are tried wherever a moment survives, and the relaxation keeps the starting symmetry unless such an order lowers it. All this is at 0 K, for perfectly ordered crystals, without zero-point energy, spin–orbit coupling or a Hubbard U.", "caveats": ["The ground state's runs didn't search the filling of the open d or f shell, so a state of lower energy, perhaps with a gap, may have been missed."]}, "caution": "Some of these results are doubtful; see the notes after them.", "structure": {"cell": {"a": 3.747, "c": 5.941}, "sites": [["Cr", "1a", 0, 0, 0], ["Te", "2d", "1/3", "2/3", 0.2619]], "relaxed_in": "PBE+D3", "starting_structure": "a calculated one from the Materials Project", "before_relaxation": {"space_group": "P-3m1", "cell": {"a": 3.863, "c": 6.2}, "sites": [["Cr", "1a", 0, 0, 0], ["Te", "2d", "1/3", "2/3", 0.2479]]}}, "values": {"volume_Å3_per_atom": 24.08, "density_g_per_cm3": 7.06, "formation_energy_eV_per_atom": -0.252, "band_gap_eV": 0.0, "magnetic_order": "ferromagnetic", "net_spin_moment_μB_per_formula_unit": 2.42, "largest_atomic_spin_moment_μB": 2.59}, "notes_on_the_results": {"notes": ["Relaxed CrTe₂: space group P-3m1, 3 atoms in the primitive cell, 24.08 Å³ per atom, 7.06 g/cm³", "Neighbours: Cr has 6 Te at 2.66 Å [CrTe₆ octahedron]. Te has 3 Cr at 2.66 Å. The shortest Cr–Cr distance is 3.75 Å.", "The strongest bonds, judged by their lengths, form layers, and the shortest contact between those is Te–Te at 3.56 Å.", "Formation energy: −0.252 eV per atom, from antiferromagnetic bcc Cr (space group Im-3m) and trigonal Te (space group P3_121).", "D3's coefficients for Cr aren't steady in this crystal. As its lengths go from 85% to 102%, their change moves D3's energy by 135 meV per atom, by the program s-dftd3. In our tests of HSE06+D3, crystals in which it moved by over 8 meV per atom typically came out 2% larger in volume than in r²SCAN+rVV10, and others 3% smaller. So this cell and its energy may be false.", "Magnetism: ferromagnetic, with a net moment of 2.42 μB per formula unit (μ₀M = 0.390 T). The moments within atomic spheres, whose radii are about 0.4 of each atom's shortest bond and so grow with it, are Cr 2.59, Te −0.13 μB.", "This is the lowest state found from eight collinear starts. On the structure relaxed from parallel spins, rougher runs with fewer k-points give the states these energies in meV per Cr, by the share of Cr–Cr pairs that are opposed: parallel, 0; none at 3.74 Å, half at 5.95 Å and none at 6.49 Å, +8.8; none at 3.74 Å, all at 5.95 Å and none at 6.49 Å, +26; 2/3 at 3.74 Å, none at 5.95 Å and 1/3 at 6.49 Å, +57. With each relaxed and with the full k-points, the best other state lies 5.6 meV per Cr higher. The best other state turns over less often than the simplest orders do, as with two layers up and two down, or unevenly, as with one spin in four. The lowest of those simplest orders lies at +24 meV per Cr with the full k-points. The list leaves out further states, from +62 up.", "Band gap (PBE+D3): none, so it is a metal. The density of states at the Fermi level, averaged over about 0.1 eV, is 0.48 per eV per atom. Its spin polarisation is 49%, in favour of the majority spin."], "on_the_method": {"caveats": ["D3's coefficients for Cr aren't steady in this crystal. As its lengths go from 85% to 102%, their change moves D3's energy by 135 meV per atom, by the program s-dftd3. In our tests of HSE06+D3, crystals in which it moved by over 8 meV per atom typically came out 2% larger in volume than in r²SCAN+rVV10, and others 3% smaller. So this cell and its energy may be false.", "D3's coefficients change steeply with this crystal's size, which may have given it a false cell, energy, modulus or magnetic order."]}}, "run_times": {"this_calculation": ["PBE+D3 single point, 8 runs: from 3 s (3 atoms, 450 k-points, light settings) to 6 s (6 atoms, 288 k-points, spin-polarised, light settings) on 4 vCPUs (AMD EPYC), summing to 36 s.", "PBE+D3 single point, 2 runs (12 atoms, 144 k-points, spin-polarised, light settings): 6 to 10 s each on 16 vCPUs (AMD EPYC).", "PBE+D3 relaxation (3 atoms, 576 k-points, spin-polarised, 7 steps): 8 s on 4 vCPUs (AMD EPYC).", "PBE+D3 relaxation, 6 runs (spin-polarised): from 9 s (3 atoms, 3,600 k-points, 6 steps) to 89 s (12 atoms, 900 k-points, 4 steps) on 16 vCPUs, summing to 2.4 min.", "PBE+D3 single point with band energies (3 atoms, 3,600 k-points, bands at 333 k-points, spin-polarised): 15 s on 4 vCPUs (AMD EPYC).", "s-dftd3, D3 dispersion energies at several volumes (3 atoms): 1 s on 4 vCPUs (AMD EPYC).", "Together these used 47 vCPU-minutes."]}}